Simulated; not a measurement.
{"subject": "Diffusion of one Mo adatom on Ag(111) under 1.5% of biaxial compression", "series": ["Adatoms on Ag(111) under 1.5% of biaxial compression, in which the adatom changes", "Mo adatoms on Ag(111), under strain, in which the biaxial strain changes"], "substrate": "The cell has Ag₆₄ and one adatom, in 11.36 × 11.36 Å at 60°, and is 22.6 Å high. It was cut from the fcc crystal (a = 4.077 Å in r²SCAN+rVV10), with close-packed rows along x, and its lowest 32 atoms are held. The clean slab was relaxed in each semilocal method, also from one random shake, which found nothing lower by over 0.02 eV. No other reconstruction was tried, whatever the real face does.", "method": {"r²SCAN+rVV10": "Plane-wave PAW in the DFT code, with a cutoff of 450 eV (the middle of a smooth one), 3 × 3 k-points centred on Γ, Gaussian smearing of 0.15 eV extrapolated to zero, and a dipole correction. Spin is collinear, with a free moment. Each site and saddle is converged to 0.03 eV/Å on DFT's own forces, and each saddle's DFT curvature along its path is negative or nearly zero, unless a doubt says otherwise. Forces had an SCF tolerance of 1e-6 eV an atom, which is looser than the default. Each energy had the default, and the program's search for lower electronic states.", "PBEsol": "Converged in the same way at its own lattice constant (-0.6%), with a cutoff of 420 eV. Its points began at r²SCAN+rVV10's, and it had no search of its own for other sites or paths.", "RPBE": "Converged in the same way at its own lattice constant (+3.3%), with a cutoff of 420 eV. Its points began at r²SCAN+rVV10's, and it had no search of its own for other sites or paths.", "search": "The learned potential PET-MAD-S v1.6.0 and then PET-OMat-S v1.0.0, corrected to this case's 17 r²SCAN+rVV10 points, proposed the structures. From 6 unlike places it found 2 sites and traced 1 path between sites, and 4 exchanges with one surface atom, of which DFT followed the lowest if it came within about 0.6 eV of the hops. Every energy here is DFT's, but which sites a saddle joins, and the stability of each point in other directions, rest on that corrected potential. An exchange that DFT didn't follow can still end far below the adatom's lowest site.", "left_out": "The energies have no zero-point or thermal part, and no spin–orbit coupling. The cell is neutral, and the surface has no defects but those named."}, "known_errors": ["No measurement on a strained, capped, alloyed or partly covered metal was compared. Against 87 measured barriers on flat faces, mostly of metals, r²SCAN+rVV10's median error is 26% (0.08 eV), more often too high than too low, which misses our mark of 20%. Between cases that share an adatom or a substrate and differ by over 0.1 eV, it has the right order in 169 of 186 pairs, with a mean error of 47% of the mean difference. The measurements have errors too, and those of different laboratories sometimes differ severalfold. On the 67 that all three have, the median errors are 25% in r²SCAN+rVV10, 26% in PBEsol and 19% in RPBE.", "Against 26 measured adsorption energies of metal atoms, nearly all on metals, r²SCAN+rVV10's median error is 26% (0.53 eV; always guessing the measured median gives 15%), and it binds too strongly in 21. That misses our mark of 10%.", "A harder search from other starts, begun on another potential, was made for 24 random cases of this sort. It changed none of 31 barriers by over 0.03 eV, and 2 more had a value in only one of the searches. Rearranged structures are only met by chance, and it met one over 0.1 eV below the usual search's lowest in 1 of those cases. In one its lowest site was 1.6 eV (20%) higher.", "In 15 random cases on flat metals, two more layers with a finer k-mesh and more vacuum changed barriers by a mean of 0.01 eV (2% of their mean size) and at most 0.03 eV, and adsorption energies by a mean of 0.04 eV (1% or less of their mean size) and at most 0.14 eV. In 1 case the larger cell gave no barrier. In one more the two cells' lowest sites were unlike structures, 2.8 eV apart.", "In 11 random cases on flat metals, a wider cell changed barriers by a mean of 0.01 eV (3% of their mean size) and at most 0.07 eV, and adsorption energies by a mean of 0.04 eV (1% of their mean size) and at most 0.11 eV. In one more the two cells' lowest sites were unlike structures, 1.1 eV apart."], "meanings": "An adsorption energy is from the clean slab and the free atom, and is negative where the atom binds. A barrier for hopping is the highest saddle on the lowest route that was found from the adatom's lowest site to a copy of it, less that site's energy. A structure counts as rearranged, and not as a site, if an atom of the slab has left its place, or if the adatom lies over 2 Å below where it would touch the slab from above (by covalent radii).", "energies_eV": {"barrier for hopping, in the easiest direction": {"r²SCAN+rVV10": 0.03, "PBEsol": 0.033, "RPBE": 0.024}, "adsorption energy": {"r²SCAN+rVV10": -1.891, "PBEsol": -2.219, "RPBE": -1.384}}, "agreement_between_methods": ["The barrier for hopping spans 0.009 eV among these 3 methods, or 31% of their mean size.", "The adsorption energy spans 0.835 eV among these 3 methods, or 46% of their mean size.", "They agree on the sign of each energy that more than one of them gives."], "rates_per_second": {"about": "At 25, 100, 250 and 400 °C, for crossing one copy of that saddle from the site that its barrier counts from, by transition-state theory with no tunnelling or recrossing. Every method takes r²SCAN+rVV10's prefactors, which treat the adatom alone, on a held slab, as a quantum harmonic oscillator. The prefactors haven't been checked against measurements, and an error of 0.1 eV in a barrier changes a rate 49-fold at 25 °C and 5.6-fold at 400 °C.", "hopping, in the easiest direction": {"prefactor": "1.1e12, 1.1e12, 1.1e12, 1.1e12 (from vibrations of 1.5, 1.5 and 3.6 THz at the site, and 2.0 and 3.6 THz across the saddle)", "note": "The barrier is under 3 kT from 25 °C in r²SCAN+rVV10, PBEsol and RPBE. The motion is then no longer by separate hops, and the rate is only a scale.", "r²SCAN+rVV10": "3.5e11, 4.4e11, 5.8e11, 6.7e11", "PBEsol": "3.1e11, 4.0e11, 5.4e11, 6.4e11", "RPBE": "4.4e11, 5.3e11, 6.6e11, 7.4e11", "fastest_over_slowest": "1.4, 1.3, 1.2, 1.2"}}, "routes_in_r²SCAN+rVV10": {"barrier for hopping, in the easiest direction": "Routes of this height span the whole plane. On the corrected potential one of them has 2 moves, of 1.6 and 1.6 Å, and advances by (-2.8, 0.0) Å."}, "sites_and_saddles_in_r²SCAN+rVV10": {"lowest site": {"place": "an fcc hollow (above no atom of the second layer)", "nearest_neighbours_A": "3 Ag at 2.83", "height_over_the_clean_slab's_outermost_atom_A": 2.25, "most_displaced_atom_of_the_slab": "Ag, by 0.05 Å", "adatom's_Bader_charge_e": 0.38, "adatom's_Hirshfeld_moment_muB": 4.68, "cell's_moment_muB": 5.22, "change_in_the_work_function_eV": -0.61, "atoms_around_the_adatom_A": "Mo 0.00 0.00 0.00; Ag 1.44 -0.83 -2.29; Ag -1.45 -0.83 -2.29; Ag -0.01 1.68 -2.29; Ag 2.82 1.64 -2.22; Ag -0.01 -3.26 -2.22; Ag -2.84 1.64 -2.22"}, "saddle of the hop": {"energy_over_the_lowest_site_eV": 0.03, "place": "a bridge", "nearest_neighbours_A": "2 Ag at 2.77, 1 Ag at 3.19, 1 Ag at 3.27", "height_over_the_clean_slab's_outermost_atom_A": 2.23, "most_displaced_atom_of_the_slab": "Ag, by 0.12 Å", "adatom's_Bader_charge_e": 0.37, "adatom's_Hirshfeld_moment_muB": 4.67, "cell's_moment_muB": 5.22, "change_in_the_work_function_eV": -0.6, "adatom's_rough_share_of_the_motion_along_the_path": 0.99, "atoms_around_the_adatom_A": "Mo 0.00 0.00 0.00; Ag 1.48 0.05 -2.34; Ag -1.49 0.05 -2.34; Ag 0.00 -2.36 -2.15; Ag 0.00 2.47 -2.15; Ag 2.85 -2.41 -2.22; Ag -2.85 -2.41 -2.22"}, "other site 1": {"energy_over_the_lowest_site_eV": 0.008, "place": "an hcp hollow (above an atom of the second layer)", "nearest_neighbours_A": "2 Ag at 2.83, 1 Ag at 2.84", "height_over_the_clean_slab's_outermost_atom_A": 2.25, "most_displaced_atom_of_the_slab": "Ag, by 0.05 Å", "adatom's_Bader_charge_e": 0.37, "adatom's_Hirshfeld_moment_muB": 4.68, "cell's_moment_muB": 5.22, "change_in_the_work_function_eV": -0.61, "atoms_around_the_adatom_A": "Mo 0.00 0.00 0.00; Ag -1.44 0.82 -2.30; Ag 1.45 0.82 -2.30; Ag 0.00 -1.68 -2.29; Ag 0.00 3.25 -2.22; Ag -2.83 -1.65 -2.23; Ag 2.84 -1.65 -2.23"}}, "clean_surface": {"work_function_eV": {"r²SCAN+rVV10": 4.55, "PBEsol": 4.66, "RPBE": 4.27}, "top_layer's_d_band_centre_from_the_Fermi_level_eV": {"r²SCAN+rVV10": {"Ag": -4.51}}}, "free_atom": {"moment_muB": {"r²SCAN+rVV10": 6.0, "PBEsol": 6.0, "RPBE": 6.0}}, "run_times": ["r²SCAN+rVV10 relaxation of a bulk metal in the DFT code (1 atoms): 8 s on 8 vCPUs (AMD EPYC).", "r²SCAN+rVV10 relaxation of a clean slab (64 atoms): 290 s on 16 vCPUs (AMD EPYC).", "search for sites and paths on the learned potential PET-MAD-S v1.6.0 (65 atoms): 145 s on 8 vCPUs (Intel Xeon).", "r²SCAN+rVV10 single points that steer the search in the DFT code, 7 runs (65 atoms): 125 to 301 s each on 16 vCPUs (AMD EPYC, AMD EPYC 9755, Intel Xeon).", "search for sites and paths on the learned potential PET-OMat-S v1.0.0, corrected to the DFT points so far, 3 runs (65 atoms): 56 to 173 s each on 8 vCPUs (AMD EPYC, Intel Xeon).", "r²SCAN+rVV10 points that settle a minimum, and its search for lower states, in the DFT code, 2 runs (65 atoms): 303 to 901 s each on 16 vCPUs (Intel Xeon).", "r²SCAN+rVV10 points that settle a saddle, and its search for lower states, in the DFT code (65 atoms): 535 s on 16 vCPUs (Intel Xeon).", "r²SCAN+rVV10 single point of a clean slab, with the search for lower states, in the DFT code (64 atoms): 331 s on 16 vCPUs (AMD EPYC).", "r²SCAN+rVV10 states of a free atom in the DFT code (1 atoms): 25 s on 8 vCPUs (AMD EPYC).", "r²SCAN+rVV10 single points for the adatom's vibrations in the DFT code, 2 runs (65 atoms): 687 to 768 s each on 16 vCPUs (AMD EPYC 9755).", "PBEsol relaxation of a bulk metal in the DFT code (1 atoms): 8 s on 8 vCPUs (AMD EPYC).", "PBEsol relaxation of a clean slab, 2 runs (64 atoms): 42 to 643 s each on 16 vCPUs (Intel Xeon).", "PBEsol single point of a clean slab, with the search for lower states, in the DFT code (64 atoms): 177 s on 16 vCPUs (AMD EPYC).", "PBEsol states of a free atom in the DFT code (1 atoms): 10 s on 8 vCPUs (AMD EPYC).", "PBEsol points that settle a minimum, and its search for lower states, in the DFT code, 2 runs (65 atoms): 448 to 710 s each on 16 vCPUs (Intel Xeon).", "PBEsol points that settle a saddle, and its search for lower states, in the DFT code (65 atoms): 412 s on 16 vCPUs (Intel Xeon).", "RPBE relaxation of a bulk metal in the DFT code (1 atoms): 8 s on 8 vCPUs (AMD EPYC).", "RPBE relaxation of a clean slab, 2 runs (64 atoms): 30 to 497 s each on 16 vCPUs (AMD EPYC 9755).", "RPBE single point of a clean slab, with the search for lower states, in the DFT code (64 atoms): 641 s on 16 vCPUs (Intel Xeon).", "RPBE states of a free atom in the DFT code (1 atoms): 9 s on 8 vCPUs (AMD EPYC).", "RPBE points that settle a minimum, and its search for lower states, in the DFT code, 2 runs (65 atoms): 408 to 661 s each on 16 vCPUs (Intel Xeon).", "RPBE points that settle a saddle, and its search for lower states, in the DFT code (65 atoms): 603 s on 16 vCPUs (Intel Xeon)."]}